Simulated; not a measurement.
{"formula": "BaMgAg2", "space_group": "Pmmn", "property": "Bader charges", "method": {"name": "r²SCAN, with Bader's analysis of the density", "program": "our DFT code", "known_error": "In our tests on over 100 crystals, our DFT code's and VASP's mean charges of an element differed by 0.01 e in the median, and by about 0.3 e at most, in perchlorates, where our DFT code's match a calculation with all the electrons."}, "notes": ["A Bader charge is not an oxidation state: in a salt it's usually smaller, and in an alloy it also counts how the atoms share the space.", "Our own script averages the atoms' charges, and gives any maximum of the density on a bond between two like atoms of a non-metal or metalloid to those atoms.", "Electrons between the atoms, as in an electride, count as an atom's unless the density has a maximum there."], "caution": "The crystal's structure or ground state is in some doubt; see the notes after the results.", "values": {"mean_charges_e": {"Ba": 1.21, "Mg": 1.25, "Ag": -1.23}, "mean_basin_volumes_Å3": {"Ba": 32.2, "Mg": 12.6, "Ag": 35.1}}, "structure": {"origin_choice": 2, "cell": {"a": 4.849, "b": 7.57, "c": 6.271}, "sites": [["Ba", "2a", 0.25, 0.25, 0.1389], ["Mg", "2b", 0.25, 0.75, 0.3663], ["Ag", "4e", 0.25, 0.0568, 0.6222]], "relaxed_in": "r²SCAN", "starting_structure": "a calculated one from the Alexandria database"}, "ground_state": {"method": "r²SCAN", "program": "our DFT code", "energy_above_hull_meV_per_atom": 26, "magnetic_order": "none"}, "notes_on_the_results": {"notes": ["The remaining notes are on the crystal's structure and ground state.", "Another structure of this formula, one from Alexandria in space group R-3m, lies 21 meV per atom below the crystal."]}, "run_times": {"this_property": ["Our DFT code, r²SCAN single point with Bader charges (8 atoms, 400 k-points): 27 s on 4 vCPUs (AMD EPYC)."]}}